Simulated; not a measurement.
{"formula": "NaIO4", "space_group": "I4_1/a", "property": "the electronic and static permittivities, Born charges and optical vibrations at Γ", "method": {"name": "the dielectric response, starting from the crystal as relaxed in r²SCAN+D3", "program": "our DFT code", "run_in": "r²SCAN+D3", "as_run": ["Our DFT code calculated the response to a field and the vibrations at Γ by perturbation theory in r²SCAN+D3, for the relaxed crystal."], "by_quantity": ["birefringence: r²SCAN+D3, of the electrons alone, at long wavelengths; in size", "refractive index: r²SCAN+D3, of the electrons alone, at long wavelengths"], "in_general": "Perturbation theory gives the electronic permittivity and, except in most magnets, the Born charges. Where it can't take the ground state's functional, another stands in. Harmonic vibrations give the ions' part. Against measurements, r²SCAN's electronic permittivity was typically 5% off (HSE06's 2%), at worst 31% high or 66% low, and the top frequency 3%. Across 120 crystals, r²SCAN's static permittivity was typically 4% off below 20, and 21% above. Our DFT code gives the electrons' response and force constants. A repeat uses VASP. Our own scripts take slopes where runs give only forces or Berry phases, impose symmetry and sum rules, find the modes, and apply Gonze and Lee's formulas."}, "notes": ["Our DFT code calculated the response to a field and the vibrations at Γ by perturbation theory in r²SCAN+D3, for the relaxed crystal."], "values": {"electronic_permittivity": 3.04, "static_permittivity": 8.1, "refractive_index": 1.745, "birefringence": 0.05, "lowest_optical_vibration_at_Γ_in_cm⁻¹": 100, "highest_vibration_at_Γ_without_the_longitudinal_shift_in_cm⁻¹": 852, "highest_vibration_at_Γ_with_the_longitudinal_shift_in_cm⁻¹": 876}, "structure": {"origin_choice": 2, "cell": {"a": 5.275, "c": 11.717}, "sites": [["Na", "4a", 0, 0.25, 0.125], ["I", "4b", 0, 0.25, 0.625], ["O", "16f", 0.1541, 0.0122, 0.7071]], "relaxed_in": "r²SCAN+D3", "starting_structure": "a measured one from the Crystallography Open Database"}, "notes_on_the_results": {"notes": ["Electronic permittivity ε∞, with the ions held: 2.99 in the plane of a and b and 3.16 along c, with a mean of 3.04. Well below the gap and above the vibrations, the mean gives a refractive index of 1.745, and the birefringence is 0.050, with the higher index for a field along c.", "Born charges in e, as means over directions: Na +1.28, I +3.85 (principal values +3.50, +3.50 and +4.54), O −1.28 (principal values −1.74, −1.12 and −0.99).", "Static permittivity, with the ions free and the cell held: 7.87 in the plane of a and b and 8.45 along c, with a mean of 8.06. Of the 5.02 that the ions add to the mean, 1.85 comes from the vibration at 128 cm⁻¹ (kinetic energy 85% O and 15% Na), 1.22 from that at 221 cm⁻¹ (85% O and 13% I) and 0.65 from that at 172 cm⁻¹ (74% Na and 18% O). The polar vibrations' mean frequency, weighted by what each adds and taken over inverse squares, is 165 cm⁻¹.", "Optical vibrations at Γ, without the longitudinal shift, run from 100 to 852 cm⁻¹, and number 33. The lowest one's kinetic energy is 69% I, 17% O and 14% Na, and the highest one's 84% O and 16% I. With the field that a long polar wave brings, the highest frequency in any direction is 876 cm⁻¹."]}, "run_times": {"this_calculation": ["Our DFT code, r²SCAN+D3 DFPT Γ-point phonons, permittivity and Born charges with their ground state (12 atoms, 5×5×5 k-mesh, 6×6×6 k-mesh for the field's response in a reduced basis): 2.2 min on 16 vCPUs (AMD EPYC)."]}}